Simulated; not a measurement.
{"formula": "PbYCuS3", "space_group": "Pnma", "property": "spin–orbit splittings at the band edges", "method": {"name": "r²SCAN with spin–orbit coupling", "program": "dft", "known_error": "In our tests on 11 semiconductors with no atom heavier than tellurium, r²SCAN's split-off energies were typically 5% under the measured ones (in Carrier and Wei, arXiv:cond-mat/0403409), while its gaps are usually too narrow, and its spin splittings have had only one test against measurement (Sakano et al., arXiv:1205.3005)."}, "notes": ["The bands, and so the gap, were made self-consistent with spin–orbit coupling, with no atom moved.", "The crystal has an inversion, which with time reversal keeps every level twofold, so no band's spins are split.", "Coordinates of k are in the reciprocal axes of the conventional cell.", "The remaining notes are on the crystal's structure and ground state.", "r²SCAN puts Cu's and Ag's filled d levels too high, so such a compound's gap is typically 0.6 to 1.1 eV too narrow, and can close.", "With spin–orbit coupling a gap in r²SCAN is usually too narrow, so it needn't be nearer the real one than the gap without."], "values": {"r²SCAN_gap_without_the_coupling_eV": 1.89, "r²SCAN_gap_with_the_coupling_eV": 1.46, "valence_top_at": "Γ", "conduction_bottom_at": "near k = (0.5, 0.4, 0)", "valence_spin_splitting_meV": 0, "valence_spin_splitting_coefficient_α_eV_Å": 0, "conduction_spin_splitting_meV": 0, "conduction_spin_splitting_coefficient_α_eV_Å": 0}, "structure": {"cell": {"a": 10.284, "b": 3.919, "c": 12.97}, "sites": [["Pb", "4c", 0.2187, 0.25, -0.0005], ["Y", "4c", 0.4801, 0.25, 0.2399], ["Cu", "4c", 0.2672, 0.25, 0.7213], ["S", "4c", 0.0947, 0.25, 0.6082], ["S", "4c", 0.2347, 0.25, 0.3256], ["S", "4c", 0.4532, 0.25, 0.6189]], "relaxed_in": "r²SCAN", "starting_structure": "a calculated one from the Materials Project"}, "ground_state": {"method": "r²SCAN", "program": "dft", "energy_above_hull_meV_per_atom": 0, "magnetic_order": "none"}, "notes_on_the_results": {"notes": ["Without the coupling, neither edge is a threefold level that lies clear of the other bands, so no split-off energy is given."]}, "run_times": {"this_property": ["r²SCAN+SOC single point with band energies (24 atoms, 20 k-points, with a search for the band edges over many further k-points): 40 s on 16 vCPUs (AMD EPYC)."]}}